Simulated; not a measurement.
{"step": "W(CH3)* → W* + CH3*", "covered_by": "CH*, 6 in the cell, or 4.8 a nm²", "face": "tetragonal WSi₂(112)", "about": "Part of a network of reactions for the thermal atomic layer deposition of WSi2 on itself. The slab was cut from the crystal at rev-vdW-DF2's lattice (a = 3.226, c = 7.858 Å), and is 8.4 Å thick, with its lowest 57% of atoms held and Si outermost. In rev-vdW-DF2 it had the lowest surface energy of 19 endings of 9 low-index faces that aren't polar, each in its smallest cell, at chemical potentials midway between those of the film's equilibria with its two neighbouring solids. In rev-vdW-DF2's tests of this slab with Cl, CO and an adatom, a finer k-mesh than the energies' moved an energy of adsorption by up to 0.005 eV (0.3%), a wider cell (where the site was the same) by 0.04 eV (2.4%), and more held layers by 0.09 eV (5.5%), where the percentages are of those energies' mean size. Its outer atoms shift off their symmetric places, in patterns that lie within 0.02 eV a cell of one another. The film is taken to be this form of the crystal, though it may grow in another, or be amorphous.", "method": "Plane-wave PAW DFT in our DFT code. rev-vdW-DF2 made the structures and vibrations, from starts that learned potentials proposed, and r²SCAN+rVV10, optB88-vdW and RPBE are single points on those structures. optB88-vdW is close kin to rev-vdW-DF2, so their agreement shows little. RPBE has no dispersion, so it binds large fragments too weakly, to the slab and to each other. A star marks what is adsorbed. Energies are electronic, with no zero-point energy unless they say so. PET-MAD ran with D3 dispersion. The slab is W24Si60, with its lowest 48 atoms held, in a cell of 1.24 nm² by 25 Å, with a dipole correction. Its k-mesh is 2×2 shifted for structures and 3×3 for energies, which are extrapolated from a Gaussian smearing of 0.2 eV. Each energy had a search for lower electronic states. rev-vdW-DF2's also tested for a magnet, and the other methods have spin only where it found one. In a bond or a structure the slab's atoms are marked (s) and the layer's (l), and z is from the slab's highest atom under the layer alone. Atoms count as bonded within 1.22 times the sum of their covalent radii plus 0.1 Å, and hollows of different stacking aren't told apart. Wavenumbers are with the slab held still, so by the reduced mass the stretch of a bond to one of its atoms is too low, by up to about half where that atom is much the lighter. The layer is held still too, so the stretch of a heavy atom's bond to one of its light atoms can be several times too low. The layer's copies are spectators, and whatever the equation names is added to them. Every structure has that same count, which stay whole on the slab but are arranged anew, and its energy is taken against the layer alone, as its own search arranged it, which needn't be the lowest way. What is added can squeeze the spectators into the rest of a small cell, which can cost more than on a wide face at this coverage. Only a metal atom that is added, bare or in a complex, may bond to spectators, and not if one of its ligands is their like. Any other bond to one counts as another species, and so as another step. Whether such a layer would form, or last at a process's temperature, isn't tested here. Each reactant and product is at its lowest found, in a cell of its own with the whole layer.", "the_layer_alone_in_rev-vdW-DF2": {"copies_by_their_bonds": {"C to 2 Si and 1 W": 4, "C to 3 Si": 2}, "it_rebuilds_the_face": "It moves atoms of the slab by up to about 1.0 Å."}, "search": "The learned potential PET-MAD began 18 scans and 40 guesses with the bonds half made, tried tops in 64 further arrangements of the spectators, and refined the lowest. DFT tried 4 of its lowest paths, and a lower one may exist. Moves between sites, of the spectators too, are taken to be faster than the step.", "known_errors": ["Against 15 barriers of small molecules on Ru, Rh, Ir and NiAl, derived from measurements (three are those of functionals that match molecular beams, one of them RPBE), the mean absolute error was 0.41 eV (46% of the mean size) in rev-vdW-DF2, 0.50 (55%) in r²SCAN+rVV10, 0.35 (39%) in optB88-vdW and 0.16 (18%) in RPBE. On average rev-vdW-DF2 put the 7 from the gas 0.56 eV (77%) too low, the 5 splittings on the surface 0.29 eV (31%) too low and the 3 recombinations 0.28 eV (22%) too high. In rev-vdW-DF2, 29 differences between them of over 0.2 eV (0.87 on average) were 58% off, and 86% had the right sign. So rev-vdW-DF2 missed our pass mark (0.2 eV and 25%, with differences under 50% off and 85% right in sign). RPBE met it. Trends between faces are barely tested. No measured case had a halogen, a precursor or a large ligand, or was on Mo or a silicide.", "In all 26 whole reactions that were checked against tabulated enthalpies (of metal halides, carbonyls and RuO₄), all four methods put the way from the gaseous precursor to the film too far uphill, by a mean 1.6 to 1.9 eV a molecule (47% to 57% of the mean size). Their spread doesn't show this error, and how it's shared among the steps is unknown.", "That check is of clean faces. Among spectators only two values were checked, water's binding among O on Ru and CO's barrier to burning among O on Rh (with 0.44 of a layer, against the measured 0.5), and the mean absolute error was 0.18 eV (20% of the mean size) in rev-vdW-DF2, 0.33 (37%) in r²SCAN+rVV10, 0.18 (21%) in optB88-vdW and 0.27 (30%) in RPBE. These are too few for a pass.", "A lower arrangement may exist. A fragment that is no step's reactant has seldom had such a start.", "Of 161 random states and tops on covered faces, a search twice as long from another seed found one lower by over 0.1 eV for 29 (18%), by 1.12 eV at most, and only a higher one for 25. It found one for 1 of the 2 that had none.", "In 14 random cases with no spin in the narrower cells, VASP's r²SCAN+rVV10 gave the saddles' heights over their two ends within 0.008 eV of this program's on average (1.0% of their mean size), and 0.04 eV at worst."], "outcome": "On the lowest proposed path DFT couldn't converge this step's saddle, so the barrier is only an estimate, which may be too high or too low. The top is no stationary point: DFT relaxed it with its reacting coordinates held where PET-MAD's path was highest, and with springs on any other bond within the adsorbate that was about to part. ", "reaction_energy_eV": {"covered": {"rev-vdW-DF2": -0.25, "r²SCAN+rVV10": -0.27, "optB88-vdW": -0.1, "RPBE": -0.28, "range": "0.18 eV, 80% of their mean size (0.17 eV without RPBE)", "signs": "agree"}, "clean": {"rev-vdW-DF2": 0.03, "r²SCAN+rVV10": 0.04, "optB88-vdW": 0.02, "RPBE": 0.09}}, "in_rev-vdW-DF2": {"apart": {"W(CH3)*": "W to 5 Si and 2 W", "W*": "W to 5 Si and 2 W; W to a spectator's C (×2)", "CH3*": "C to 1 Si"}, "at_the_top": {"bonds_to_the_slab_Å": {"W1–Si(s)": [2.43, 2.45, 2.45, 2.48, 2.56], "W1–W(s)": [3.07, 3.17], "C2–Si(s)": [1.94]}, "own_bonds_Å": {"C2–H3": 1.11, "C2–H4": 1.1, "C2–H5": 1.1}, "bader_charge_e": -0.68, "bader_charges_e": {"W1": -0.04, "C2": -0.66, "H3": 0.02, "H4": -0.01, "H5": 0.01}, "work_function_eV": {"the_layer_alone": 4.04, "with_it": 3.91}, "wavenumbers_cm-1": "77i 116 139 147 153 168 482 608 718 1190 1381 1388 2898 2953 3008", "to_the_nearest_spectators_Å": ["H3–H(l) 2.80", "C2–C(l) 3.07", "W1–C(l) 3.68"], "structure_Å": "W1 0.00 0.00 0.27; C2 1.88 -1.88 2.07; H3 2.89 -2.33 2.08; H4 2.02 -0.83 2.37; H5 1.26 -2.39 2.83; Si(s) -0.04 -0.09 -2.21; W(s) 2.44 -0.83 -1.57; W(s) -0.79 2.31 -1.60; Si(s) 1.58 1.53 -0.81; Si(s) -1.59 -1.68 -0.82; Si(s) 1.21 -2.13 0.27; Si(s) -2.28 0.69 -0.20; H(l) 5.46 -2.96 1.18; C(l) 0.51 -3.83 0.14; C(l) -0.62 3.62 0.24"}}, "notes_on_the_results": {"doubts": ["W(CH3)*, with the layer, moves an atom of the slab by about 0.96 Å, so it doesn't simply lie on the face as that was cut.", "CH3*, with the layer, moves an atom of the slab by about 1.1 Å, so it doesn't simply lie on the face as that was cut.", "The top, with the layer, moves an atom of the slab by about 1.1 Å, so it doesn't simply lie on the face as that was cut."]}, "run_times": ["a search for a fragment's layers with the learned potential PET-MAD (120 atoms): 2,412 s on 16 vCPUs (AMD EPYC).", "anneals by molecular dynamics, and relaxations with a learned potential, and not DFT (96 atoms): 103 s on one shared H100.", "relaxations with a learned potential, and not DFT (96 atoms): 2 s on one shared H100.", "rev-vdW-DF2 relaxation of a slab in our DFT code, 5 runs (96 atoms): 70 to 95 s each on 16 vCPUs (AMD EPYC).", "rev-vdW-DF2 single point on a slab in our DFT code, with a search for lower electronic states, 2 runs (96 atoms): 31 to 376 s each on 16 vCPUs (AMD EPYC).", "a search for a fragment's poses with the learned potential PET-MAD (89 atoms): 233 s on 16 vCPUs (AMD EPYC).", "a search for a step's saddles with the learned potential PET-MAD, 2 runs (89 to 101 atoms): 1,506 to 3,124 s each on 16 vCPUs (AMD EPYC, Intel Xeon).", "a search for a fragment's poses among spectators with the learned potential PET-MAD (101 atoms): 769 s on 16 vCPUs (Intel Xeon).", "rev-vdW-DF2 search for a saddle and its ends in our DFT code, with the learned potential PET-MAD choosing the steps (101 atoms): 4,043 s on 16 vCPUs (AMD EPYC).", "r²SCAN+rVV10 single point on a slab in our DFT code, with a search for lower electronic states, 2 runs (96 to 101 atoms): 144 to 155 s each on 16 vCPUs (AMD EPYC).", "optB88-vdW single point on a slab in our DFT code, with a search for lower electronic states, 2 runs (96 to 101 atoms): 61 to 106 s each on 16 vCPUs (AMD EPYC).", "RPBE single point on a slab in our DFT code, with a search for lower electronic states, 2 runs (96 to 101 atoms): 33 to 56 s each on 16 vCPUs (AMD EPYC).", "rev-vdW-DF2 single point on a slab in our DFT code, with a search for lower electronic states (101 atoms): 394 s on 32 vCPUs (Intel Xeon).", "rev-vdW-DF2 force constants of an adsorbate by finite differences in our DFT code (101 atoms): 1,090 s on 16 vCPUs (AMD EPYC)."]}